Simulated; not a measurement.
{"formula": "Mg2PdPt9", "space_group": "P4/mmm", "property": "plasma frequency and Fermi velocity", "method": {"name": "r²SCAN", "program": "The DFT code and BoltzTraP2 26.3.1", "known_error": "In our tests on 28 metals, its plasma frequencies missed the measured ones by 13% in the median and were mostly too high, most of all in the magnets Fe and FeSn, at 1.7 and 2.6 times the measured."}, "notes": ["BoltzTraP2 interpolated the bands from 4800 irreducible k-points. The sums over the Fermi surface are at 300 K, without spin–orbit coupling. The plasma frequency is Drude's, unscreened. All electrons are taken to have one mean free path λ, which isn't calculated. Correlations that make electrons heavier are left out."], "structure": {"cell": {"a": 3.924, "c": 11.803}, "sites": [["Mg", "2g", 0, 0, 0.3338], ["Pd", "1a", 0, 0, 0], ["Pt", "1c", 0.5, 0.5, 0], ["Pt", "2e", 0, 0.5, 0.5], ["Pt", "2h", 0.5, 0.5, 0.3343], ["Pt", "4i", 0, 0.5, 0.1682]], "relaxed_in": "r²SCAN", "starting_structure": "a calculated one from the Alexandria database"}, "values": {"plasma_frequency_eV": 4.58, "rms_fermi_velocity_1e5_m_per_s": 3.77, "resistivity_times_mean_free_path_1e-16_ohm_m2": 9.69, "lowest_plasma_frequency_eV": 4.17, "highest_plasma_frequency_eV": 4.77, "resistivity_times_mean_free_path_along_best_axis_1e-16_ohm_m2": 9.08, "resistivity_times_mean_free_path_along_worst_axis_1e-16_ohm_m2": 11.2}, "ground_state": {"method": "r²SCAN", "program": "dft", "energy_above_hull_meV_per_atom": 0, "magnetic_order": "none"}, "notes_on_the_results": {"notes": ["The plasma frequency is 4.77 eV in the ab plane and 4.17 along c, with a root mean square of 4.58. On their own k-mesh, these sums have 0.86 states per eV and atom at the Fermi level.", "The resistivity times λ is 9.08 × 10⁻¹⁶ Ω m² in the ab plane and 11.2 along c, with a harmonic mean of 9.69."]}, "run_times": {"this_property": ["r²SCAN single point with band energies (12 atoms, 256 k-points, bands at 56 k-points): 28 s on 4 vCPUs (AMD EPYC).", "r²SCAN single point with band energies, 17 runs (12 atoms, 256 k-points): from 13 s (bands at 126 k-points) to 38 s (bands at 800 k-points) on 16 vCPUs (AMD EPYC), summing to 6.9 min.", "BoltzTraP2, band interpolation and Boltzmann transport, 5 runs (12 atoms): from 3 s (13 bands, 56 irreducible k-points) to 33 s (13 bands, 1,800 irreducible k-points) on 4 vCPUs (AMD EPYC), summing to 56 s.", "BoltzTraP2, band interpolation and Boltzmann transport (12 atoms, 13 bands, 4,800 irreducible k-points): 2.5 min on 32 vCPUs (AMD EPYC).", "Together these used 3.3 vCPU-hours."]}}